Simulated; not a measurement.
{"material": "amorphous Sr₀.₈Hf₀.₂O₁.₂ on GaN", "family": "amorphous insulators on GaN and silicon carbide", "design": {"channel": "GaN", "host": "Sr", "guest": "Hf", "share": 0.2, "nitrogen": 0}, "what": "one periodic stack of amorphous Sr₀.₈Hf₀.₂O₁.₂ and GaN(0001), with two interfaces", "formula": "Ga120Hf10Sr40H18N120O69", "method": "Quenched from the melt with the learned potential PET-MAD, and partly relaxed in r²SCAN with the channel's inner planes held. The barriers use this stack's line-up, HSE06 edges for the channel, and dielectric-dependent PBE0 edges for the vibrating glass. The channel is two mirrored halves, whose backs are capped with hydrogen and face each other across a gap.", "check_against_measurements": {"summary": "Barriers for holes were compared with 18 photoemission values from three groups, mostly of simple oxides on GaN. A change of insulator within one group's values was 0.63 eV off, against 1.03 eV for predicting no change, but among the metal oxides alone it was hardly better than predicting no change. Barriers for electrons failed the same check (1.6 eV off, no better than no change), and oxynitrides, the interface's own dipole and the other properties are unchecked.", "properties": {"barrier for holes": {"bar": "missed, with an error in a change of 0.63 eV, where 0.5 was allowed and predicting no change gives 1.03", "least_change_taken_as_resolved": "0.65 eV"}}, "failed": {"barrier for electrons": "an error in a change of 1.63 eV, against a bar of 0.50 and 1.60 for predicting no change"}}, "known_limit": "Against 12 measured cases on GaN and SiC, ten of this method's conduction edges were within about 0.8 eV, as often high as low. MgO's was about 3 eV too low, and that of an oxide of Al and Ti 1.5 eV too high. So a change in the barrier for electrons between insulators was no better than predicting none.", "caveats": ["By our own rule, a cell is partly crystallised if its cations' strongest Bragg peak is over half a perfect crystal's. Glassy ones have 0.15 to 0.4 of it, and some lie between.", "The hybrid's gaps of these glasses can miss those of real films by about 2 eV either way. Silica's is 9.9 eV against a measured 8.9 (Afanas'ev and Stesmans, 2000), and MgO's barriers on GaN are 2.3 eV for holes and 0.1 for electrons, against a measured 1.2 and 2.8 (Supardan and colleagues, 2019)."], "quench_ps": 13.8, "partly_crystallised": false, "strongest_bragg_peak_of_the_cations": 0.258, "barriers_ev": {"electrons": 1.444, "holes": 0.218}, "r2scan_gap_at_one_k_point_ev": 1.427, "largest_force_left_ev_angstrom": 0.068, "structure_from_learned_potential": {"lattice_angstrom": [[9.567, 5.524, 0.0], [-9.567, 5.524, 0.0], [0.0, 0.0, 51.325]], "sites_fractional": [["Ga", 0.9898, 0.4889, 0.5499], ["Ga", 0.1651, 0.8345, 0.5379], ["Ga", 0.997, 0.0094, 0.5487], ["Ga", 0.176, 0.3352, 0.5488], ["Ga", 0.3295, 0.6734, 0.5497], ["Ga", 0.3213, 0.1566, 0.5478], ["Ga", 0.4998, 0.4998, 0.5389], ["Ga", 0.6578, 0.8207, 0.5494], ["Ga", 0.5129, 0.0065, 0.5473], ["Ga", 0.6635, 0.3457, 0.5492], ["Ga", 0.8453, 0.6704, 0.5508], ["Ga", 0.8326, 0.1668, 0.5375], ["N", 0.1572, 0.6602, 0.5348], ["N", 0.34, 0.9994, 0.5339], ["N", 0.164, 0.1673, 0.5337], ["N", 0.3346, 0.509, 0.5345], ["N", 0.4986, 0.8325, 0.5349], ["N", 0.4892, 0.3254, 0.5338], ["N", 0.6745, 0.6642, 0.5345], ["N", 0.8224, 0.9918, 0.5342], ["N", 0.6701, 0.1805, 0.5334], ["N", 0.8341, 0.5023, 0.5352], ["N", 0.0002, 0.8431, 0.5342], ["N", 0.0068, 0.3329, 0.5343], ["Ga", 0.1655, 0.663, 0.496], ["Ga", 0.3366, 0.0024, 0.4954], ["Ga", 0.1662, 0.1668, 0.4964], ["Ga", 0.3314, 0.5011, 0.4958], ["Ga", 0.4999, 0.8327, 0.497], ["Ga", 0.4989, 0.3302, 0.4956], ["Ga", 0.6704, 0.6687, 0.496], ["Ga", 0.832, 0.9961, 0.4957], ["Ga", 0.6647, 0.1688, 0.4953], ["Ga", 0.8336, 0.5006, 0.4973], ["Ga", 0.9969, 0.8342, 0.4958], ["Ga", 0.0039, 0.3363, 0.4957], ["N", 0.0, 0.5, 0.4836], ["N", 0.1667, 0.8333, 0.4836], ["N", 0.0, 0.0, 0.4836], ["N", 0.1667, 0.3333, 0.4836], ["N", 0.3333, 0.6667, 0.4836], ["N", 0.3333, 0.1667, 0.4836], ["N", 0.5, 0.5, 0.4836], ["N", 0.6667, 0.8333, 0.4836], ["N", 0.5, 0.0, 0.4836], ["N", 0.6667, 0.3333, 0.4836], ["N", 0.8333, 0.6667, 0.4836], ["N", 0.8333, 0.1667, 0.4836], ["Ga", 0.0, 0.5, 0.4455], ["Ga", 0.1667, 0.8333, 0.4455], ["Ga", 0.0, 0.0, 0.4455], ["Ga", 0.1667, 0.3333, 0.4455], ["Ga", 0.3333, 0.6667, 0.4455], ["Ga", 0.3333, 0.1667, 0.4455], ["Ga", 0.5, 0.5, 0.4455], ["Ga", 0.6667, 0.8333, 0.4455], ["Ga", 0.5, 0.0, 0.4455], ["Ga", 0.6667, 0.3333, 0.4455], ["Ga", 0.8333, 0.6667, 0.4455], ["Ga", 0.8333, 0.1667, 0.4455], ["N", 0.1667, 0.6667, 0.433], ["N", 0.3333, 1.0, 0.433], ["N", 0.1667, 0.1667, 0.433], ["N", 0.3333, 0.5, 0.433], ["N", 0.5, 0.8333, 0.433], ["N", 0.5, 0.3333, 0.433], ["N", 0.6667, 0.6667, 0.433], ["N", 0.8333, 1.0, 0.433], ["N", 0.6667, 0.1667, 0.433], ["N", 0.8333, 0.5, 0.433], ["N", 0.0, 0.8333, 0.433], ["N", 1.0, 0.3333, 0.433], ["Ga", 0.1667, 0.6667, 0.3949], ["Ga", 0.3333, 1.0, 0.3949], ["Ga", 0.1667, 0.1667, 0.3949], ["Ga", 0.3333, 0.5, 0.3949], ["Ga", 0.5, 0.8333, 0.3949], ["Ga", 0.5, 0.3333, 0.3949], ["Ga", 0.6667, 0.6667, 0.3949], ["Ga", 0.8333, 1.0, 0.3949], ["Ga", 0.6667, 0.1667, 0.3949], ["Ga", 0.8333, 0.5, 0.3949], ["Ga", 0.0, 0.8333, 0.3949], ["Ga", 1.0, 0.3333, 0.3949], ["N", 0.0, 0.5, 0.3824], ["N", 0.1667, 0.8333, 0.3824], ["N", 0.0, 0.0, 0.3824], ["N", 0.1667, 0.3333, 0.3824], ["N", 0.3333, 0.6667, 0.3824], ["N", 0.3333, 0.1667, 0.3824], ["N", 0.5, 0.5, 0.3824], ["N", 0.6667, 0.8333, 0.3824], ["N", 0.5, 0.0, 0.3824], ["N", 0.6667, 0.3333, 0.3824], ["N", 0.8333, 0.6667, 0.3824], ["N", 0.8333, 0.1667, 0.3824], ["Ga", 0.0, 0.5, 0.3443], ["Ga", 0.1667, 0.8333, 0.3443], ["Ga", 0.0, 0.0, 0.3443], ["Ga", 0.1667, 0.3333, 0.3443], ["Ga", 0.3333, 0.6667, 0.3443], ["Ga", 0.3333, 0.1667, 0.3443], ["Ga", 0.5, 0.5, 0.3443], ["Ga", 0.6667, 0.8333, 0.3443], ["Ga", 0.5, 0.0, 0.3443], ["Ga", 0.6667, 0.3333, 0.3443], ["Ga", 0.8333, 0.6667, 0.3443], ["Ga", 0.8333, 0.1667, 0.3443], ["N", 0.1667, 0.6667, 0.3318], ["N", 0.3333, 1.0, 0.3318], ["N", 0.1667, 0.1667, 0.3318], ["N", 0.3333, 0.5, 0.3318], ["N", 0.5, 0.8333, 0.3318], ["N", 0.5, 0.3333, 0.3318], ["N", 0.6667, 0.6667, 0.3318], ["N", 0.8333, 1.0, 0.3318], ["N", 0.6667, 0.1667, 0.3318], ["N", 0.8333, 0.5, 0.3318], ["N", 0.0, 0.8333, 0.3318], ["N", 1.0, 0.3333, 0.3318], ["H", 0.3333, 1.0, 0.3119], ["H", 0.1667, 0.1667, 0.3119], ["H", 0.3333, 0.5, 0.3119], ["H", 0.5, 0.8333, 0.3119], ["H", 0.6667, 0.6667, 0.3119], ["H", 0.6667, 0.1667, 0.3119], ["H", 0.8333, 0.5, 0.3119], ["H", 0.0, 0.8333, 0.3119], ["H", 1.0, 0.3333, 0.3119], ["Ga", 0.9989, 0.5124, 0.9969], ["Ga", 0.1764, 0.8361, 0.9997], ["Ga", 0.0081, 0.0017, 0.9976], ["Ga", 0.1618, 0.3418, 0.9978], ["Ga", 0.3381, 0.6658, 0.9981], ["Ga", 0.3345, 0.1712, 0.0104], ["Ga", 0.4918, 0.4909, 0.0003], ["Ga", 0.6668, 0.8334, 0.0065], ["Ga", 0.5025, 0.01, 0.9989], ["Ga", 0.6752, 0.333, 0.0005], ["Ga", 0.8223, 0.6679, 0.9995], ["Ga", 0.8323, 0.1658, 0.9975], ["N", 0.1739, 0.6687, 0.0119], ["N", 0.3363, 0.0038, 0.0143], ["N", 0.1661, 0.1743, 0.0122], ["N", 0.3302, 0.4983, 0.0127], ["N", 0.5007, 0.8393, 0.0115], ["N", 0.5072, 0.3342, 0.014], ["N", 0.6549, 0.661, 0.0139], ["N", 0.8391, 0.0, 0.0115], ["N", 0.6704, 0.1655, 0.0132], ["N", 0.8323, 0.507, 0.0126], ["N", 0.0014, 0.8322, 0.011], ["N", 0.9944, 0.3378, 0.0106], ["Ga", 0.1671, 0.6658, 0.0498], ["Ga", 0.3336, 0.9974, 0.052], ["Ga", 0.1631, 0.1679, 0.0512], ["Ga", 0.3323, 0.4997, 0.0503], ["Ga", 0.4977, 0.8336, 0.0506], ["Ga", 0.5044, 0.3365, 0.052], ["Ga", 0.6658, 0.6646, 0.0517], ["Ga", 0.8359, 0.0024, 0.0506], ["Ga", 0.6675, 0.1664, 0.0505], ["Ga", 0.8345, 0.5013, 0.0502], ["Ga", 0.0003, 0.8329, 0.0495], ["Ga", 0.9988, 0.3347, 0.0492], ["N", 0.0, 0.5, 0.0631], ["N", 0.1667, 0.8333, 0.0631], ["N", 0.0, 0.0, 0.0631], ["N", 0.1667, 0.3333, 0.0631], ["N", 0.3333, 0.6667, 0.0631], ["N", 0.3333, 0.1667, 0.0631], ["N", 0.5, 0.5, 0.0631], ["N", 0.6667, 0.8333, 0.0631], ["N", 0.5, 0.0, 0.0631], ["N", 0.6667, 0.3333, 0.0631], ["N", 0.8333, 0.6667, 0.0631], ["N", 0.8333, 0.1667, 0.0631], ["Ga", 0.0, 0.5, 0.1012], ["Ga", 0.1667, 0.8333, 0.1012], ["Ga", 0.0, 0.0, 0.1012], ["Ga", 0.1667, 0.3333, 0.1012], ["Ga", 0.3333, 0.6667, 0.1012], ["Ga", 0.3333, 0.1667, 0.1012], ["Ga", 0.5, 0.5, 0.1012], ["Ga", 0.6667, 0.8333, 0.1012], ["Ga", 0.5, 0.0, 0.1012], ["Ga", 0.6667, 0.3333, 0.1012], ["Ga", 0.8333, 0.6667, 0.1012], ["Ga", 0.8333, 0.1667, 0.1012], ["N", 0.1667, 0.6667, 0.1137], ["N", 0.3333, 1.0, 0.1137], ["N", 0.1667, 0.1667, 0.1137], ["N", 0.3333, 0.5, 0.1137], ["N", 0.5, 0.8333, 0.1137], ["N", 0.5, 0.3333, 0.1137], ["N", 0.6667, 0.6667, 0.1137], ["N", 0.8333, 1.0, 0.1137], ["N", 0.6667, 0.1667, 0.1137], ["N", 0.8333, 0.5, 0.1137], ["N", 0.0, 0.8333, 0.1137], ["N", 1.0, 0.3333, 0.1137], ["Ga", 0.1667, 0.6667, 0.1518], ["Ga", 0.3333, 1.0, 0.1518], ["Ga", 0.1667, 0.1667, 0.1518], ["Ga", 0.3333, 0.5, 0.1518], ["Ga", 0.5, 0.8333, 0.1518], ["Ga", 0.5, 0.3333, 0.1518], ["Ga", 0.6667, 0.6667, 0.1518], ["Ga", 0.8333, 1.0, 0.1518], ["Ga", 0.6667, 0.1667, 0.1518], ["Ga", 0.8333, 0.5, 0.1518], ["Ga", 0.0, 0.8333, 0.1518], ["Ga", 1.0, 0.3333, 0.1518], ["N", 0.0, 0.5, 0.1643], ["N", 0.1667, 0.8333, 0.1643], ["N", 0.0, 0.0, 0.1643], ["N", 0.1667, 0.3333, 0.1643], ["N", 0.3333, 0.6667, 0.1643], ["N", 0.3333, 0.1667, 0.1643], ["N", 0.5, 0.5, 0.1643], ["N", 0.6667, 0.8333, 0.1643], ["N", 0.5, 0.0, 0.1643], ["N", 0.6667, 0.3333, 0.1643], ["N", 0.8333, 0.6667, 0.1643], ["N", 0.8333, 0.1667, 0.1643], ["Ga", 0.0, 0.5, 0.2024], ["Ga", 0.1667, 0.8333, 0.2024], ["Ga", 0.0, 0.0, 0.2024], ["Ga", 0.1667, 0.3333, 0.2024], ["Ga", 0.3333, 0.6667, 0.2024], ["Ga", 0.3333, 0.1667, 0.2024], ["Ga", 0.5, 0.5, 0.2024], ["Ga", 0.6667, 0.8333, 0.2024], ["Ga", 0.5, 0.0, 0.2024], ["Ga", 0.6667, 0.3333, 0.2024], ["Ga", 0.8333, 0.6667, 0.2024], ["Ga", 0.8333, 0.1667, 0.2024], ["N", 0.1667, 0.6667, 0.2149], ["N", 0.3333, 1.0, 0.2149], ["N", 0.1667, 0.1667, 0.2149], ["N", 0.3333, 0.5, 0.2149], ["N", 0.5, 0.8333, 0.2149], ["N", 0.5, 0.3333, 0.2149], ["N", 0.6667, 0.6667, 0.2149], ["N", 0.8333, 1.0, 0.2149], ["N", 0.6667, 0.1667, 0.2149], ["N", 0.8333, 0.5, 0.2149], ["N", 0.0, 0.8333, 0.2149], ["N", 1.0, 0.3333, 0.2149], ["H", 0.3333, 1.0, 0.2348], ["H", 0.1667, 0.1667, 0.2348], ["H", 0.3333, 0.5, 0.2348], ["H", 0.5, 0.8333, 0.2348], ["H", 0.6667, 0.6667, 0.2348], ["H", 0.6667, 0.1667, 0.2348], ["H", 0.8333, 0.5, 0.2348], ["H", 0.0, 0.8333, 0.2348], ["H", 1.0, 0.3333, 0.2348], ["O", 0.1712, 0.007, 0.7414], ["Hf", 0.2779, 0.9239, 0.7176], ["O", 0.7258, 0.1454, 0.6982], ["Hf", 0.5395, 0.4848, 0.8361], ["O", 0.2454, 0.3268, 0.7403], ["O", 0.6326, 0.3864, 0.5822], ["Sr", 0.7645, 0.3477, 0.7222], ["O", 0.1151, 0.0203, 0.7982], ["O", 0.9078, 0.1078, 0.7442], ["O", 0.0225, 0.8376, 0.8539], ["O", 0.4272, 0.5164, 0.6853], ["O", 0.7757, 0.6959, 0.9659], ["O", 0.383, 0.5463, 0.8488], ["O", 0.5015, 0.0416, 0.9641], ["Sr", 0.034, 0.4872, 0.9251], ["O", 0.222, 0.8765, 0.9656], ["O", 0.0278, 0.3071, 0.7971], ["Sr", 0.2849, 0.2788, 0.6736], ["O", 0.9125, 0.7039, 0.5839], ["Hf", 0.0571, 0.2692, 0.7266], ["O", 0.001, 0.5715, 0.9639], ["Sr", 0.3112, 0.0608, 0.8261], ["O", 0.4726, 0.1433, 0.7891], ["O", 0.4512, 0.4212, 0.9666], ["O", 0.5592, 0.4839, 0.8751], ["Sr", 0.8796, 0.0405, 0.7893], ["Sr", 0.1509, 0.4876, 0.6118], ["O", 0.2403, 0.8233, 0.7553], ["O", 0.5573, 0.2419, 0.919], ["Sr", 0.5151, 0.7636, 0.6747], ["O", 0.2712, 0.0942, 0.5812], ["O", 0.9555, 0.6477, 0.9051], ["Hf", 0.081, 0.8771, 0.7721], ["Sr", 0.5075, 0.8587, 0.6097], ["O", 0.5903, 0.7939, 0.8796], ["O", 0.6937, 0.9236, 0.6418], ["Sr", 0.0149, 0.1597, 0.9337], ["O", 0.6765, 0.7885, 0.7085], ["O", 0.6405, 0.6783, 0.8189], ["Sr", 0.6579, 0.051, 0.8765], ["O", 0.9852, 0.6685, 0.785], ["O", 0.2993, 0.6902, 0.5841], ["O", 0.0474, 0.2398, 0.627], ["O", 0.8931, 0.8406, 0.7625], ["Sr", 0.1918, 0.902, 0.6585], ["O", 0.6903, 0.6016, 0.6345], ["Sr", 0.658, 0.4806, 0.9402], ["Sr", 0.9749, 0.6271, 0.83], ["Hf", 0.4528, 0.5998, 0.8854], ["O", 0.0822, 0.8083, 0.701], ["O", 0.9581, 0.4266, 0.5836], ["Hf", 0.1582, 0.1633, 0.6078], ["O", 0.3448, 0.2758, 0.6275], ["O", 0.3421, 0.0971, 0.6931], ["O", 0.3532, 0.8262, 0.6953], ["O", 0.6044, 0.9809, 0.9214], ["O", 0.817, 0.1347, 0.9622], ["O", 0.2254, 0.9667, 0.9065], ["Sr", 0.4058, 0.2245, 0.7452], ["Sr", 0.6934, 0.2496, 0.818], ["Sr", 0.5134, 0.4964, 0.6038], ["O", 0.6989, 0.3265, 0.9657], ["Sr", 0.3941, 0.2171, 0.8869], ["Sr", 0.6798, 0.5856, 0.6809], ["O", 0.2763, 0.2945, 0.9205], ["Sr", 0.943, 0.9214, 0.7173], ["Sr", 0.1338, 0.5747, 0.7673], ["O", 0.0491, 0.02, 0.9629], ["O", 0.6302, 0.7629, 0.5831], ["Sr", 0.0007, 0.7833, 0.949], ["O", 0.5323, 0.5913, 0.9219], ["O", 0.8105, 0.4736, 0.6852], ["Sr", 0.462, 0.5654, 0.7326], ["Sr", 0.7467, 0.3974, 0.8802], ["O", 0.1539, 0.3668, 0.9618], ["Sr", 0.8288, 0.8347, 0.6143], ["Hf", 0.0378, 0.8426, 0.8914], ["Sr", 0.2468, 0.3349, 0.7885], ["O", 0.9135, 0.9091, 0.9042], ["O", 0.3524, 0.5803, 0.7765], ["Sr", 0.8309, 0.4964, 0.6208], ["O", 0.9772, 0.0558, 0.582], ["O", 0.3767, 0.3098, 0.825], ["Hf", 0.3409, 0.4749, 0.9414], ["O", 0.708, 0.4734, 0.8237], ["O", 0.8317, 0.2701, 0.9114], ["Sr", 0.1582, 0.8197, 0.6008], ["O", 0.8207, 0.0662, 0.8403], ["O", 0.7227, 0.2391, 0.6324], ["O", 0.0527, 0.1833, 0.6931], ["O", 0.5491, 0.1752, 0.857], ["Sr", 0.7969, 0.8506, 0.8522], ["O", 0.0858, 0.6472, 0.6373], ["O", 0.2874, 0.5698, 0.9093], ["Sr", 0.3658, 0.8319, 0.9361], ["Sr", 0.028, 0.2949, 0.8426], ["Sr", 0.3247, 0.1213, 0.9483], ["Sr", 0.4527, 0.7282, 0.8127], ["Sr", 0.055, 0.5892, 0.6857], ["O", 0.5772, 0.0455, 0.5805], ["Sr", 0.7383, 0.6091, 0.779], ["O", 0.4727, 0.0449, 0.7382], ["O", 0.0263, 0.4335, 0.7263], ["Sr", 0.6988, 0.8308, 0.9311], ["Sr", 0.4903, 0.1715, 0.6079], ["Sr", 0.6594, 0.9767, 0.7306], ["Sr", 0.8284, 0.1767, 0.5995], ["Hf", 0.4311, 0.9599, 0.7758], ["O", 0.6054, 0.4554, 0.7427], ["O", 0.3192, 0.8581, 0.808], ["O", 0.2338, 0.3518, 0.5827], ["O", 0.9052, 0.4068, 0.8491], ["Hf", 0.6755, 0.1695, 0.9397], ["O", 0.3864, 0.9583, 0.6323], ["O", 0.0866, 0.9772, 0.6264], ["Sr", 0.5517, 0.1167, 0.6685], ["O", 0.6006, 0.9442, 0.7802], ["O", 0.3796, 0.6593, 0.9634], ["Sr", 0.8631, 0.1421, 0.6621]]}, "structure_after_r2scan": {"lattice_angstrom": [[9.567, 5.524, 0.0], [-9.567, 5.524, 0.0], [0.0, 0.0, 51.325]], "sites_fractional": [["Ga", 0.9871, 0.4865, 0.5499], ["Ga", 0.1642, 0.8335, 0.5385], ["Ga", 0.9959, 0.0077, 0.5487], ["Ga", 0.175, 0.3335, 0.5485], ["Ga", 0.328, 0.6711, 0.5494], ["Ga", 0.3196, 0.1552, 0.5479], ["Ga", 0.4997, 0.4984, 0.54], ["Ga", 0.6563, 0.8191, 0.5494], ["Ga", 0.5112, 0.0049, 0.5473], ["Ga", 0.6623, 0.3445, 0.5496], ["Ga", 0.8433, 0.6685, 0.5509], ["Ga", 0.8329, 0.1666, 0.5386], ["N", 0.1556, 0.6591, 0.5347], ["N", 0.3387, 0.9984, 0.5339], ["N", 0.1628, 0.1658, 0.5336], ["N", 0.3346, 0.5073, 0.5345], ["N", 0.4975, 0.8314, 0.5348], ["N", 0.4883, 0.3242, 0.5339], ["N", 0.6732, 0.6631, 0.5344], ["N", 0.8216, 0.9915, 0.5342], ["N", 0.6699, 0.1792, 0.5337], ["N", 0.8322, 0.5007, 0.535], ["N", 0.9994, 0.8415, 0.5343], ["N", 0.0064, 0.3323, 0.5342], ["Ga", 0.1651, 0.663, 0.4962], ["Ga", 0.3363, 0.0021, 0.4957], ["Ga", 0.1661, 0.1667, 0.4965], ["Ga", 0.3319, 0.5011, 0.4961], ["Ga", 0.4998, 0.8327, 0.4971], ["Ga", 0.4987, 0.3303, 0.4959], ["Ga", 0.6699, 0.6681, 0.4963], ["Ga", 0.8317, 0.9964, 0.496], ["Ga", 0.6652, 0.1689, 0.4957], ["Ga", 0.8332, 0.5004, 0.4974], ["Ga", 0.9969, 0.8342, 0.496], ["Ga", 0.0035, 0.3358, 0.4959], ["N", 0.0, 0.5, 0.4836], ["N", 0.1667, 0.8333, 0.4836], ["N", 0.0, 0.0, 0.4836], ["N", 0.1667, 0.3333, 0.4836], ["N", 0.3333, 0.6667, 0.4836], ["N", 0.3333, 0.1667, 0.4836], ["N", 0.5, 0.5, 0.4836], ["N", 0.6667, 0.8333, 0.4836], ["N", 0.5, 0.0, 0.4836], ["N", 0.6667, 0.3333, 0.4836], ["N", 0.8333, 0.6667, 0.4836], ["N", 0.8333, 0.1667, 0.4836], ["Ga", 0.0, 0.5, 0.4455], ["Ga", 0.1667, 0.8333, 0.4455], ["Ga", 0.0, 0.0, 0.4455], ["Ga", 0.1667, 0.3333, 0.4455], ["Ga", 0.3333, 0.6667, 0.4455], ["Ga", 0.3333, 0.1667, 0.4455], ["Ga", 0.5, 0.5, 0.4455], ["Ga", 0.6667, 0.8333, 0.4455], ["Ga", 0.5, 0.0, 0.4455], ["Ga", 0.6667, 0.3333, 0.4455], ["Ga", 0.8333, 0.6667, 0.4455], ["Ga", 0.8333, 0.1667, 0.4455], ["N", 0.1667, 0.6667, 0.433], ["N", 0.3333, 1.0, 0.433], ["N", 0.1667, 0.1667, 0.433], ["N", 0.3333, 0.5, 0.433], ["N", 0.5, 0.8333, 0.433], ["N", 0.5, 0.3333, 0.433], ["N", 0.6667, 0.6667, 0.433], ["N", 0.8333, 1.0, 0.433], ["N", 0.6667, 0.1667, 0.433], ["N", 0.8333, 0.5, 0.433], ["N", 0.0, 0.8333, 0.433], ["N", 1.0, 0.3333, 0.433], ["Ga", 0.1667, 0.6667, 0.3949], ["Ga", 0.3333, 1.0, 0.3949], ["Ga", 0.1667, 0.1667, 0.3949], ["Ga", 0.3333, 0.5, 0.3949], ["Ga", 0.5, 0.8333, 0.3949], ["Ga", 0.5, 0.3333, 0.3949], ["Ga", 0.6667, 0.6667, 0.3949], ["Ga", 0.8333, 1.0, 0.3949], ["Ga", 0.6667, 0.1667, 0.3949], ["Ga", 0.8333, 0.5, 0.3949], ["Ga", 0.0, 0.8333, 0.3949], ["Ga", 1.0, 0.3333, 0.3949], ["N", 0.0, 0.5, 0.3824], ["N", 0.1667, 0.8333, 0.3824], ["N", 0.0, 0.0, 0.3824], ["N", 0.1667, 0.3333, 0.3824], ["N", 0.3333, 0.6667, 0.3824], ["N", 0.3333, 0.1667, 0.3824], ["N", 0.5, 0.5, 0.3824], ["N", 0.6667, 0.8333, 0.3824], ["N", 0.5, 0.0, 0.3824], ["N", 0.6667, 0.3333, 0.3824], ["N", 0.8333, 0.6667, 0.3824], ["N", 0.8333, 0.1667, 0.3824], ["Ga", 0.0, 0.5, 0.3443], ["Ga", 0.1667, 0.8333, 0.3443], ["Ga", 0.0, 0.0, 0.3443], ["Ga", 0.1667, 0.3333, 0.3443], ["Ga", 0.3333, 0.6667, 0.3443], ["Ga", 0.3333, 0.1667, 0.3443], ["Ga", 0.5, 0.5, 0.3443], ["Ga", 0.6667, 0.8333, 0.3443], ["Ga", 0.5, 0.0, 0.3443], ["Ga", 0.6667, 0.3333, 0.3443], ["Ga", 0.8333, 0.6667, 0.3443], ["Ga", 0.8333, 0.1667, 0.3443], ["N", 0.1667, 0.6667, 0.3318], ["N", 0.3333, 1.0, 0.3318], ["N", 0.1667, 0.1667, 0.3318], ["N", 0.3333, 0.5, 0.3318], ["N", 0.5, 0.8333, 0.3318], ["N", 0.5, 0.3333, 0.3318], ["N", 0.6667, 0.6667, 0.3318], ["N", 0.8333, 1.0, 0.3318], ["N", 0.6667, 0.1667, 0.3318], ["N", 0.8333, 0.5, 0.3318], ["N", 0.0, 0.8333, 0.3318], ["N", 1.0, 0.3333, 0.3318], ["H", 0.3333, 1.0, 0.3119], ["H", 0.1667, 0.1667, 0.3119], ["H", 0.3333, 0.5, 0.3119], ["H", 0.5, 0.8333, 0.3119], ["H", 0.6667, 0.6667, 0.3119], ["H", 0.6667, 0.1667, 0.3119], ["H", 0.8333, 0.5, 0.3119], ["H", 0.0, 0.8333, 0.3119], ["H", 1.0, 0.3333, 0.3119], ["Ga", 0.999, 0.5111, 0.997], ["Ga", 0.1776, 0.8349, 0.9994], ["Ga", 0.009, 0.0008, 0.9976], ["Ga", 0.163, 0.3413, 0.9976], ["Ga", 0.3386, 0.6642, 0.9978], ["Ga", 0.3354, 0.1716, 0.0098], ["Ga", 0.4934, 0.4902, 0.0003], ["Ga", 0.6678, 0.8326, 0.006], ["Ga", 0.5037, 0.0089, 0.9987], ["Ga", 0.6764, 0.3315, 0.0004], ["Ga", 0.8238, 0.6672, 0.9994], ["Ga", 0.8335, 0.1648, 0.9977], ["N", 0.1746, 0.6675, 0.0119], ["N", 0.3374, 0.0041, 0.014], ["N", 0.167, 0.1741, 0.0122], ["N", 0.3317, 0.4974, 0.0126], ["N", 0.5012, 0.8378, 0.0115], ["N", 0.5086, 0.3336, 0.014], ["N", 0.6563, 0.6607, 0.0137], ["N", 0.84, 0.999, 0.0117], ["N", 0.6713, 0.1641, 0.0133], ["N", 0.8328, 0.5061, 0.0126], ["N", 0.0028, 0.8313, 0.0111], ["N", 0.9959, 0.3374, 0.0106], ["Ga", 0.1672, 0.6656, 0.0496], ["Ga", 0.3337, 0.9976, 0.0517], ["Ga", 0.1633, 0.1681, 0.051], ["Ga", 0.3324, 0.4996, 0.0501], ["Ga", 0.4979, 0.8335, 0.0504], ["Ga", 0.5044, 0.3362, 0.0518], ["Ga", 0.6658, 0.6646, 0.0515], ["Ga", 0.8359, 0.0021, 0.0504], ["Ga", 0.6675, 0.1662, 0.0504], ["Ga", 0.8344, 0.5013, 0.0501], ["Ga", 0.0004, 0.8327, 0.0494], ["Ga", 0.999, 0.3348, 0.0491], ["N", 0.0, 0.5, 0.0631], ["N", 0.1667, 0.8333, 0.0631], ["N", 0.0, 0.0, 0.0631], ["N", 0.1667, 0.3333, 0.0631], ["N", 0.3333, 0.6667, 0.0631], ["N", 0.3333, 0.1667, 0.0631], ["N", 0.5, 0.5, 0.0631], ["N", 0.6667, 0.8333, 0.0631], ["N", 0.5, 0.0, 0.0631], ["N", 0.6667, 0.3333, 0.0631], ["N", 0.8333, 0.6667, 0.0631], ["N", 0.8333, 0.1667, 0.0631], ["Ga", 0.0, 0.5, 0.1012], ["Ga", 0.1667, 0.8333, 0.1012], ["Ga", 0.0, 0.0, 0.1012], ["Ga", 0.1667, 0.3333, 0.1012], ["Ga", 0.3333, 0.6667, 0.1012], ["Ga", 0.3333, 0.1667, 0.1012], ["Ga", 0.5, 0.5, 0.1012], ["Ga", 0.6667, 0.8333, 0.1012], ["Ga", 0.5, 0.0, 0.1012], ["Ga", 0.6667, 0.3333, 0.1012], ["Ga", 0.8333, 0.6667, 0.1012], ["Ga", 0.8333, 0.1667, 0.1012], ["N", 0.1667, 0.6667, 0.1137], ["N", 0.3333, 1.0, 0.1137], ["N", 0.1667, 0.1667, 0.1137], ["N", 0.3333, 0.5, 0.1137], ["N", 0.5, 0.8333, 0.1137], ["N", 0.5, 0.3333, 0.1137], ["N", 0.6667, 0.6667, 0.1137], ["N", 0.8333, 1.0, 0.1137], ["N", 0.6667, 0.1667, 0.1137], ["N", 0.8333, 0.5, 0.1137], ["N", 0.0, 0.8333, 0.1137], ["N", 1.0, 0.3333, 0.1137], ["Ga", 0.1667, 0.6667, 0.1518], ["Ga", 0.3333, 1.0, 0.1518], ["Ga", 0.1667, 0.1667, 0.1518], ["Ga", 0.3333, 0.5, 0.1518], ["Ga", 0.5, 0.8333, 0.1518], ["Ga", 0.5, 0.3333, 0.1518], ["Ga", 0.6667, 0.6667, 0.1518], ["Ga", 0.8333, 1.0, 0.1518], ["Ga", 0.6667, 0.1667, 0.1518], ["Ga", 0.8333, 0.5, 0.1518], ["Ga", 0.0, 0.8333, 0.1518], ["Ga", 1.0, 0.3333, 0.1518], ["N", 0.0, 0.5, 0.1643], ["N", 0.1667, 0.8333, 0.1643], ["N", 0.0, 0.0, 0.1643], ["N", 0.1667, 0.3333, 0.1643], ["N", 0.3333, 0.6667, 0.1643], ["N", 0.3333, 0.1667, 0.1643], ["N", 0.5, 0.5, 0.1643], ["N", 0.6667, 0.8333, 0.1643], ["N", 0.5, 0.0, 0.1643], ["N", 0.6667, 0.3333, 0.1643], ["N", 0.8333, 0.6667, 0.1643], ["N", 0.8333, 0.1667, 0.1643], ["Ga", 0.0, 0.5, 0.2024], ["Ga", 0.1667, 0.8333, 0.2024], ["Ga", 0.0, 0.0, 0.2024], ["Ga", 0.1667, 0.3333, 0.2024], ["Ga", 0.3333, 0.6667, 0.2024], ["Ga", 0.3333, 0.1667, 0.2024], ["Ga", 0.5, 0.5, 0.2024], ["Ga", 0.6667, 0.8333, 0.2024], ["Ga", 0.5, 0.0, 0.2024], ["Ga", 0.6667, 0.3333, 0.2024], ["Ga", 0.8333, 0.6667, 0.2024], ["Ga", 0.8333, 0.1667, 0.2024], ["N", 0.1667, 0.6667, 0.2149], ["N", 0.3333, 1.0, 0.2149], ["N", 0.1667, 0.1667, 0.2149], ["N", 0.3333, 0.5, 0.2149], ["N", 0.5, 0.8333, 0.2149], ["N", 0.5, 0.3333, 0.2149], ["N", 0.6667, 0.6667, 0.2149], ["N", 0.8333, 1.0, 0.2149], ["N", 0.6667, 0.1667, 0.2149], ["N", 0.8333, 0.5, 0.2149], ["N", 0.0, 0.8333, 0.2149], ["N", 1.0, 0.3333, 0.2149], ["H", 0.3333, 1.0, 0.2348], ["H", 0.1667, 0.1667, 0.2348], ["H", 0.3333, 0.5, 0.2348], ["H", 0.5, 0.8333, 0.2348], ["H", 0.6667, 0.6667, 0.2348], ["H", 0.6667, 0.1667, 0.2348], ["H", 0.8333, 0.5, 0.2348], ["H", 0.0, 0.8333, 0.2348], ["H", 1.0, 0.3333, 0.2348], ["O", 0.1757, 0.9897, 0.7417], ["Hf", 0.2796, 0.9043, 0.7175], ["O", 0.7265, 0.1344, 0.698], ["Hf", 0.5412, 0.475, 0.8362], ["O", 0.2494, 0.3115, 0.7394], ["O", 0.6273, 0.3852, 0.5823], ["Sr", 0.7721, 0.3412, 0.7207], ["O", 0.1118, 0.997, 0.7985], ["O", 0.912, 0.0927, 0.7439], ["O", 0.0341, 0.8311, 0.8536], ["O", 0.4325, 0.505, 0.6854], ["O", 0.7793, 0.6943, 0.9658], ["O", 0.3945, 0.5453, 0.8488], ["O", 0.5043, 0.038, 0.9639], ["Sr", 0.0416, 0.4851, 0.9257], ["O", 0.2244, 0.8719, 0.9654], ["O", 0.0378, 0.2939, 0.7958], ["Sr", 0.2882, 0.2675, 0.674], ["O", 0.9078, 0.7004, 0.584], ["Hf", 0.0607, 0.2552, 0.7264], ["O", 0.9987, 0.5682, 0.964], ["Sr", 0.3066, 0.0401, 0.8263], ["O", 0.4691, 0.1302, 0.7887], ["O", 0.4553, 0.4192, 0.9668], ["O", 0.567, 0.4789, 0.8752], ["Sr", 0.8848, 0.0261, 0.7889], ["Sr", 0.1436, 0.4813, 0.6108], ["O", 0.2428, 0.8019, 0.7544], ["O", 0.5634, 0.2385, 0.9189], ["Sr", 0.524, 0.7503, 0.6743], ["O", 0.2667, 0.0916, 0.5811], ["O", 0.9663, 0.6437, 0.9048], ["Hf", 0.0825, 0.8575, 0.7719], ["Sr", 0.4985, 0.852, 0.6096], ["O", 0.6051, 0.7879, 0.8807], ["O", 0.6895, 0.9257, 0.6408], ["Sr", 0.0182, 0.157, 0.9333], ["O", 0.6812, 0.7774, 0.7083], ["O", 0.6471, 0.6667, 0.8182], ["Sr", 0.6682, 0.042, 0.8763], ["O", 0.9866, 0.649, 0.7848], ["O", 0.2938, 0.6852, 0.5836], ["O", 0.0412, 0.2359, 0.6265], ["O", 0.8956, 0.8225, 0.7623], ["Sr", 0.1844, 0.8953, 0.6587], ["O", 0.6886, 0.6025, 0.6359], ["Sr", 0.6635, 0.4764, 0.9399], ["Sr", 0.9773, 0.6124, 0.8298], ["Hf", 0.4618, 0.5948, 0.8854], ["O", 0.084, 0.794, 0.7008], ["O", 0.9487, 0.4184, 0.5832], ["Hf", 0.1529, 0.1597, 0.608], ["O", 0.339, 0.2723, 0.6274], ["O", 0.3422, 0.0826, 0.6933], ["O", 0.3583, 0.8166, 0.6931], ["O", 0.6105, 0.9778, 0.9215], ["O", 0.8201, 0.1312, 0.9626], ["O", 0.2359, 0.96, 0.9065], ["Sr", 0.4098, 0.2099, 0.7418], ["Sr", 0.6895, 0.2337, 0.8181], ["Sr", 0.5099, 0.4943, 0.6055], ["O", 0.7016, 0.3223, 0.9659], ["Sr", 0.4015, 0.2106, 0.8859], ["Sr", 0.6855, 0.5734, 0.6827], ["O", 0.2799, 0.2908, 0.9204], ["Sr", 0.9475, 0.9087, 0.7178], ["Sr", 0.1364, 0.553, 0.768], ["O", 0.0533, 0.0182, 0.9632], ["O", 0.6259, 0.76, 0.583], ["Sr", 0.0038, 0.7821, 0.9484], ["O", 0.5377, 0.5858, 0.9223], ["O", 0.8225, 0.4673, 0.6834], ["Sr", 0.4639, 0.5519, 0.7326], ["Sr", 0.752, 0.3863, 0.8796], ["O", 0.1568, 0.3639, 0.9617], ["Sr", 0.8253, 0.832, 0.6145], ["Hf", 0.0495, 0.8367, 0.891], ["Sr", 0.2546, 0.3149, 0.788], ["O", 0.926, 0.9026, 0.9044], ["O", 0.3591, 0.5605, 0.7765], ["Sr", 0.8265, 0.491, 0.6222], ["O", 0.9739, 0.0514, 0.5819], ["O", 0.3747, 0.294, 0.828], ["Hf", 0.3456, 0.472, 0.9412], ["O", 0.7073, 0.4581, 0.8246], ["O", 0.8405, 0.2658, 0.9122], ["Sr", 0.1547, 0.815, 0.6012], ["O", 0.8265, 0.0529, 0.8398], ["O", 0.7106, 0.2327, 0.6327], ["O", 0.0545, 0.1697, 0.6928], ["O", 0.5551, 0.1619, 0.8577], ["Sr", 0.8039, 0.8378, 0.8513], ["O", 0.0828, 0.6401, 0.6365], ["O", 0.2958, 0.5676, 0.9092], ["Sr", 0.3696, 0.8296, 0.9351], ["Sr", 0.0324, 0.2815, 0.8412], ["Sr", 0.3283, 0.1168, 0.9476], ["Sr", 0.4608, 0.719, 0.8112], ["Sr", 0.0653, 0.5801, 0.6847], ["O", 0.57, 0.0411, 0.5807], ["Sr", 0.7404, 0.5908, 0.7785], ["O", 0.4736, 0.0276, 0.7375], ["O", 0.031, 0.4192, 0.7257], ["Sr", 0.7047, 0.8259, 0.93], ["Sr", 0.4844, 0.1683, 0.6084], ["Sr", 0.6639, 0.9664, 0.7306], ["Sr", 0.8162, 0.167, 0.601], ["Hf", 0.4311, 0.9482, 0.7753], ["O", 0.6124, 0.4433, 0.7403], ["O", 0.3184, 0.8418, 0.8072], ["O", 0.2297, 0.3478, 0.5824], ["O", 0.9056, 0.3891, 0.8483], ["Hf", 0.6801, 0.1657, 0.9396], ["O", 0.3741, 0.9502, 0.6311], ["O", 0.0814, 0.9752, 0.6269], ["Sr", 0.5445, 0.089, 0.6685], ["O", 0.6015, 0.9354, 0.7801], ["O", 0.3791, 0.6552, 0.9633], ["Sr", 0.8666, 0.1374, 0.6627]]}, "definitions": "The barrier for holes is the channel's valence edge less the insulator's, and that for electrons is the insulator's conduction edge less the channel's. By our own rule, the glass's valence edge passes over one filled level for every 20 anions, which in oxides usually puts it 0.2 to 0.7 eV under the highest, and with nitrogen can put it further. Its conduction edge passes over up to as many empty levels that are spread over fewer than ten atoms.", "run_times": ["r²SCAN and HSE06 on the channel's crystal (4 atoms): 11 s on 16 vCPUs (Intel Xeon).", "melt, quench and vibrations of the glass with PET-MAD, 6 runs (99 atoms): 2,639 to 2,759 s each on 4 vCPUs (AMD EPYC).", "r²SCAN relaxation of the glass in the DFT code, 6 runs (99 atoms): 403 to 711 s each on 16 vCPUs (AMD EPYC).", "levels of the glass in the DFT code, once with HSE06 and twice with dielectric-dependent PBE0, 6 runs (99 atoms): 349 to 619 s each on 16 vCPUs (AMD EPYC).", "melt and quench of the insulator on the channel with PET-MAD, 10 runs (287 atoms): 746 to 2,207 s each on 16 vCPUs (AMD EPYC, Intel Xeon).", "r²SCAN relaxation of the stack in the DFT code, 10 runs (377 atoms): 591 to 1,157 s each on 16 vCPUs (AMD EPYC, Intel Xeon)."]}